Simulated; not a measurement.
{"title": "Diffusion of In through CsCl-type RuSi, by Si vacancies", "series": ["Guests in CsCl-type RuSi, on the Si site", "In in silicides, on a non-metal's site"], "method": "Plane-wave PAW DFT in our DFT code, in a neutral periodic cell of the ideal crystal, of fixed size, at 0 K, with no zero-point energy or spin–orbit coupling. The learned potential PET-OMat-S 1.0 proposed starting structures, and gives none of the values. r²SCAN relaxed them with quicker settings: a 2×2×2 k-mesh, a smearing of 0.2 eV, coarser grids, larger cores for a host's late metals, and plane waves that fade out around 390 eV. r²SCAN's energies are single points at those structures, on a 6×6×6 mesh (interpolated from a coarser one) with that cutoff at 450 eV and a search for lower electronic and magnetic states, and are extrapolated from a smearing of 0.1 eV to none. PBEsol, RPBE and optB86b-vdW gave single points on the coarse mesh, with spin only where r²SCAN has moments and with those structures stretched to each one's own lattice, and take r²SCAN's correction for the mesh.", "search": "The potential found 7 forms and tried 43 paths between them. r²SCAN then made 8 relaxations, screened the saddles that could matter by single points, and made 2 climbing-image elastic bands, from bent starts. No saddle's vibrations were calculated. The search allows one vacancy, within 5.3 Å of the guest, and at most one host atom on a wrong site, so it leaves out clusters of vacancies. This is diffusion through the perfect lattice, while in a real film grain boundaries are often much faster.", "definitions": "The migration barrier is the highest saddle of the lowest path found on which the guest can travel without end, over the defect's lowest form. The pair has to travel as a whole, so the vacancy must also get round the guest, or leave it and come back. A binding energy is positive where the two attract. The activation energies are the highest saddle over the lone guest on its site, with and without the cost of making the vacancy, and hold at low temperature while few guests are paired. But where a vacancy costs less than the binding energy, most guests on these sites are paired in equilibrium, so the one with equilibrium vacancies counts from the pair, and equals the migration barrier. Clusters aren't allowed for. A guest that prefers another sort of site has to pay that difference too. A removed host atom goes to a reservoir at either of two limits. Each is where the host meets that pure element (hexagonal close-packed Ru; diamond-cubic Si) or, if that comes first, where the other element's vacancies cost nothing. Each method has its own limits, which are named as in r²SCAN. These are outer bounds, which ignore antisites, the host's other compounds and any that the guest would form. A relaxation volume is by how much the defect would swell a free crystal, and directions are on the conventional cell's three axes.", "known_errors": "Against measurements, the main method's activation energies with equilibrium vacancies, taken at a pure element's chemical potential or midway between the two and not at these records' narrower limits, were 51% off on average (2.25 eV, and at worst 101% too high, for Mo in MoSi₂) for 10 cases in TiC, ZrC, NbC, NiAl, MoSi₂, TiSi₂, CoSi₂ and TiN, and 9 were too high. That misses our mark for the values. The other functionals erred alike. The cell's size and the search's limits explain a part. The rest, which wasn't tested, is probably that real samples are off stoichiometry, and diffuse by clusters of defects or along boundaries. So diffusion in a real film may be many decades faster. The barrier wasn't checked apart from the other terms. In tests, a final mesh 1.6 times as dense moved 9 barriers by 0.01 eV on average (0.4% of their size, and 0.03 eV at most), and 21 vacancies' formation energies by 0.03 eV on average (1.4% of their size, and 0.13 eV at most). Cells of twice the size moved 14 barriers by 0.09 eV on average (3.0% of their size, and 0.39 eV at most), and 12 vacancies' formation energies by 0.07 eV on average (2.3% of their size, and 0.29 eV at most). VASP in our DFT code's place moved 7 barriers by 0.01 eV on average (0.3% of their size, and 0.02 eV at most), and 4 vacancies' formation energies by 0.01 eV on average (0.3% of their size, and 0.02 eV at most). The search can miss a lower path or form. Of 53 routes that a test searched again, twice as hard and with other potentials, 4 ended with a saddle or a resting form over 0.1 eV lower, and 2 with one that much higher, by up to 23% of the barrier. Binding energies are less sure in proportion. The denser mesh moved 7 of them by 0.03 eV on average (9% of their size, and 0.06 eV at most), and the larger cells moved 10 by 0.04 eV (10%, and 0.14 eV at most).", "host": {"name": "CsCl-type RuSi", "structure": "CsCl type", "space_group": "Pm-3m (221)", "r²SCAN lattice constants, Å": [2.914, 2.914, 2.914], "r²SCAN bulk modulus, GPa": 279, "supercell": "108 sites, at least 12.36 Å from their images", "formation energy, eV per atom": {"r²SCAN": -0.65, "PBEsol": -0.71, "RPBE": -0.6, "optB86b-vdW": -0.59}, "r²SCAN mean Bader charges, e": {"Ru": -0.78, "Si": 0.78}, "r²SCAN chemical potentials, in eV from the pure elements'": {"Si-rich": {"Ru": -1.3, "Si": 0.0}}}, "values": {"migration barrier, eV": {"r²SCAN": 2.44, "PBEsol": 2.34, "RPBE": 2.09, "optB86b-vdW": 2.14}, "vacancy's formation energy, eV": {"against pure Si": {"PBEsol": 0.92, "RPBE": 0.47, "optB86b-vdW": 0.6}, "Ru-rich (where Si vacancies cost nothing)": {"r²SCAN": 0.0, "PBEsol": 0.0, "RPBE": 0.0, "optB86b-vdW": 0.0}, "Si-rich": {"PBEsol": 0.92, "RPBE": 0.47, "optB86b-vdW": 0.6}}, "activation energy with equilibrium vacancies, eV": {"Ru-rich (where Si vacancies cost nothing)": {"r²SCAN": 2.44, "PBEsol": 2.34, "RPBE": 2.09, "optB86b-vdW": 2.14}, "Si-rich": {"r²SCAN": 2.66, "PBEsol": 3.15, "RPBE": 2.39, "optB86b-vdW": 2.58}}, "binding energy of the lowest pair, eV": {"r²SCAN": 0.05, "PBEsol": 0.12, "RPBE": 0.17, "optB86b-vdW": 0.16}, "activation energy at a fixed concentration of vacancies, eV": {"r²SCAN": 2.39, "PBEsol": 2.23, "RPBE": 1.92, "optB86b-vdW": 1.98}, "r²SCAN binding energy of a pair 5.05 Å apart, partly with the quicker settings, eV": -0.19, "the path's highest hop that moves the guest": {"in which": "the guest moves 2.67 Å", "its top over the lowest pair, eV": {"r²SCAN": 2.44, "PBEsol": 2.34, "RPBE": 2.09, "optB86b-vdW": 2.14}}, "directions": "That barrier is for travel in all three dimensions."}, "rates": {"about": "Each is log₁₀ of a rate in s⁻¹, as ν exp(−E/kT) with that functional's energy. ν is 3.8 THz, the frequency in a sine-shaped well of the limiting hop's r²SCAN height, length and mass. That leaves out the entropy and the number of equivalent hops, which can add two or more decades, and an error of 0.1 eV is 0.75 decades at 400 °C.", "one pair's passages over the highest saddle": {"100 °C": {"r²SCAN": -20.4, "PBEsol": -19.1, "RPBE": -15.6, "optB86b-vdW": -16.4}, "400 °C": {"r²SCAN": -5.7, "PBEsol": -5.0, "RPBE": -3.1, "optB86b-vdW": -3.5}, "800 °C": {"r²SCAN": 1.1, "PBEsol": 1.6, "RPBE": 2.8, "optB86b-vdW": 2.5}}}, "the lowest form, in r²SCAN": {"form": "The guest is on a site of Si, 0.12 Å from its centre. Empty site: Si (2.8 Å from the guest).", "guest's nearest atoms' distances, Å": {"Ru": [2.6, 2.6, 2.6, 2.6, 2.68, 2.68, 2.68, 2.68], "Si": [2.93, 2.93, 2.93, 2.93, 3.02]}, "guest's Bader charge, e": 0.71, "guest's Bader volume, Å³": 13.0, "guest's moment, μB": 0.0, "relaxation volume, Å³": 2.2, "atoms around the guest (x y z from it, Å)": "Ru -1.57 -1.36 -1.57; Ru 1.57 -1.36 -1.57; Ru 1.57 -1.36 1.57; Ru -1.57 -1.36 1.57; Ru 1.50 1.63 -1.50; Ru 1.50 1.63 1.50; Ru -1.50 1.63 -1.50; Ru -1.50 1.63 1.51; Si 0.00 0.10 2.93; Si 0.00 0.10 -2.93; Si 2.93 0.10 0.00; Si -2.93 0.10 0.00; Si 0.00 3.02 0.00"}, "the highest saddle, in r²SCAN": {"on a hop in which": "the guest moves 2.67 Å", "guest's nearest atoms' distances, Å": {"Ru": [2.4, 2.4, 2.4, 2.4]}, "guest's Bader charge, e": 0.73, "guest's Bader volume, Å³": 15.0, "guest's moment, μB": 0.0, "relaxation volume, Å³": 8.4, "atoms around the guest (x y z from it, Å)": "Ru 1.69 0.00 1.70; Ru 1.69 0.00 -1.70; Ru -1.70 0.00 1.70; Ru -1.70 0.00 -1.70; Si 2.88 -1.45 0.00; Si 2.88 1.45 0.00; Si -2.89 -1.46 0.00; Si -2.89 1.46 0.00; Si 0.00 -1.46 2.89; Si 0.00 1.46 2.89; Si 0.00 1.46 -2.89; Si 0.00 -1.46 -2.89"}, "path": {"about": "Energies here are r²SCAN's with the quicker settings, over form A, which is the lowest with the final ones. These hops can be repeated without end, and each round advances the guest by 2.06 Å along [1 -1 0] on average.", "forms": {"A": {"energy, eV": 0.0, "form": "The guest is on a site of Si, 0.12 Å from its centre. Empty site: Si (2.8 Å from the guest)."}, "B": {"energy, eV": 0.15, "form": "The guest is on a site of Si, 0.0 Å from its centre. Empty site: Si (4.1 Å from the guest)."}}, "hops": [{"from": "A", "to": "B", "in which": "an atom of Si moves 2.73 Å", "top, eV": 1.76}, {"from": "B", "to": "A", "in which": "an atom of Si moves 2.73 Å", "top, eV": 1.76}, {"from": "A", "to": "A", "in which": "the guest moves 2.67 Å", "top, eV": 2.45}]}, "run_times": ["r²SCAN relaxation of the perfect supercell, in our DFT code (108 atoms): 90 s on 16 vCPUs (Intel Xeon).", "r²SCAN single points at the full cutoff, on the fine mesh with a search for lower electronic states, and on the coarse mesh, in our DFT code, 5 runs (107 to 108 atoms): 38 to 48 s each on one H100.", "single points in PBEsol, RPBE, optB86b-vdW, in our DFT code, 4 runs (107 to 108 atoms): 9 to 21 s each on one H100.", "relaxations of a reference crystal or molecule in each functional, in our DFT code, 8 runs (2 to 8 atoms): 6 to 18 s each on 8 vCPUs (AMD EPYC).", "a search for forms and paths with the learned potential PET-OMat-S 1.0, which only proposes structures (107 atoms): 442 s on 8 vCPUs (AMD EPYC).", "a stretch of the search for the lowest path, which is many r²SCAN relaxations and elastic bands, in our DFT code (107 atoms): 40 s on one H100.", "a search for single sites' forms with the learned potential PET-OMat-S 1.0, which only proposes structures, 2 runs (107 to 108 atoms): 40 to 144 s each on 4 vCPUs (AMD EPYC, Intel Xeon).", "r²SCAN relaxations of one site, in our DFT code, 2 runs (107 to 108 atoms): 47 to 81 s each on 8 vCPUs (AMD EPYC, AMD EPYC 9755)."]}